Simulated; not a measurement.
{"material": "amorphous Ba₀.₇Sr₀.₃O₁ on GaN", "family": "amorphous insulators on GaN and silicon carbide", "design": {"channel": "GaN", "host": "Ba", "guest": "Sr", "share": 0.3, "nitrogen": 0}, "what": "band alignment of amorphous Ba₀.₇Sr₀.₃O₁ on GaN(0001)", "method": "The line-up is the mean of 10 stacks in r²SCAN, and the insulator's edges are the median of 6 vibrating cells in dielectric-dependent PBE0. All were quenched with the learned potential PET-MAD. The channel's edges are HSE06's, with spin–orbit coupling. The code is our DFT code, but for the channel's lattice and spin–orbit shift and the permittivity, which are VASP's. The interfaces are abrupt, with no interlayer. A stack has a gap if r²SCAN gives it over 0.3 eV at its one k-point. The others are averaged in, and the barriers are unsound if they are the majority. The optical permittivity is from r²SCAN in VASP.", "check_against_measurements": {"summary": "Barriers for holes were compared with 18 photoemission values from three groups, mostly of simple oxides on GaN. A change of insulator within one group's values was 0.63 eV off, against 1.03 eV for predicting no change, but among the metal oxides alone it was hardly better than predicting no change. Barriers for electrons failed the same check (1.6 eV off, no better than no change), and oxynitrides, the interface's own dipole and the other properties are unchecked.", "properties": {"barrier for holes": {"bar": "missed, with an error in a change of 0.63 eV, where 0.5 was allowed and predicting no change gives 1.03", "least_change_taken_as_resolved": "0.65 eV"}}, "failed": {"barrier for electrons": "an error in a change of 1.63 eV, against a bar of 0.50 and 1.60 for predicting no change"}}, "known_limit": "Against 12 measured cases on GaN and SiC, ten of this method's conduction edges were within about 0.8 eV, as often high as low. MgO's was about 3 eV too low, and that of an oxide of Al and Ti 1.5 eV too high. So a change in the barrier for electrons between insulators was no better than predicting none.", "caveats": ["By our own rule, a cell is partly crystallised if its cations' strongest Bragg peak is over half a perfect crystal's. Glassy ones have 0.15 to 0.4 of it, and some lie between.", "The hybrid's gaps of these glasses can miss those of real films by about 2 eV either way. Silica's is 9.9 eV against a measured 8.9 (Afanas'ev and Stesmans, 2000), and MgO's barriers on GaN are 2.3 eV for holes and 0.1 for electrons, against a measured 1.2 and 2.8 (Supardan and colleagues, 2019)."], "percent_of_stacks_with_a_gap": 100.0, "channel_gap_ev": 3.154, "values": {"electron_barrier_ev": 0.556, "hole_barrier_ev": -0.083, "insulator_gap_ev": 3.627}, "standard_errors_of_sampling": {"electron_barrier_ev": 0.14, "hole_barrier_ev": 0.139, "insulator_gap_ev": 0.062}, "partly_crystallised_but_counted_with_the_rest": {"stacks": "2 of 10", "cells_of_the_glass": "0 of 6"}, "definitions": "The barrier for holes is the channel's valence edge less the insulator's, and that for electrons is the insulator's conduction edge less the channel's. By our own rule, the glass's valence edge passes over one filled level for every 20 anions, which in oxides usually puts it 0.2 to 0.7 eV under the highest, and with nitrogen can put it further. Its conduction edge passes over up to as many empty levels that are spread over fewer than ten atoms.", "run_times": ["r²SCAN and HSE06 on the channel's crystal in our DFT code (4 atoms): 11 s on 16 vCPUs (Intel Xeon).", "melt, quench and vibrations of the glass with PET-MAD, 6 runs (92 atoms): 1,122 to 1,205 s each on 4 vCPUs (AMD EPYC, Intel Xeon).", "r²SCAN relaxation of the glass in our DFT code, 6 runs (92 atoms): 292 to 1,151 s each on 16 vCPUs (AMD EPYC, Intel Xeon).", "levels of the glass in our DFT code, once with HSE06 and twice with dielectric-dependent PBE0, 6 runs (92 atoms): 361 to 1,125 s each on 16 vCPUs (AMD EPYC, Intel Xeon).", "melt and quench of the insulator on the channel with PET-MAD, 10 runs (277 atoms): 1,008 to 3,112 s each on 16 vCPUs (AMD EPYC).", "r²SCAN relaxation of the stack in our DFT code, 10 runs (367 atoms): 576 to 1,759 s each on 16 vCPUs (AMD EPYC, Intel Xeon)."]}